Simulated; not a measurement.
{"property": "hyperfine couplings of a paramagnetic defect, as ESR and ENDOR would see them", "host": "crystalline InGaZnO₄, with Ga and Zn ordered in rows", "formula": "InGaZnO4", "defect": "Sn on a site of Ga next to a vacancy of Zn", "symbol": "Sn_Ga–v_Zn", "charge": 0, "spin_S": "1/2", "method": "Every coupling is calculated by DFT, and not measured, in the plane-wave PAW program VASP 6.6.1 (a patched build), with the tensors as in Szász, Hornos, Marsman and Gali (Phys. Rev. B 88, 075202). Each is under its method's name: the screened hybrid HSE06; DD-PBE0, an unscreened hybrid with a share of 1/ε∞ = 0.247 of exact exchange (with ε∞ from r²SCAN in our DFT code); the meta-GGA r²SCAN; or the GGA PBEsol. With less exact exchange a trapped carrier tends to spread further. The cell has 168 sites, on r²SCAN's lattice from our DFT code, with the Γ point alone, a cutoff of 405 eV and the PAW files Ga_d_GW, In_d, O, Sn_d_GW and Zn_GW. The starting structure and the spin came from an earlier search over sites, shapes and spins, in r²SCAN and HSE06 in our DFT code. HSE06 relaxed it at that spin, aiming at forces under 0.05 eV/Å. Each method was then made self-consistent at that one structure and spin, from HSE06's orbitals. The contact term includes VASP's perturbative term for the core's polarisation at O, which VASP finds with a GGA's potential in every method. It leaves out the frozen core's polarisation at Ga, In, Sn and Zn. The calculation is scalar-relativistic, with no spin–orbit coupling, and so has no g shift and no orbital term. It has no vibrations either. Nuclear spins, moments and abundances are from EasySpin's table, after Stone (IAEA INDC(NDS)-0658 and 0650). For Zn the quadrupole moment is from Stone's later table (INDC(NDS)-0833).", "lab_check": "For nuclei other than transition-metal guests' own, the method passed its check against 73 measured couplings of 45 centres: HSE06's median error in a coupling's size was 7%, with 65 within 30%. DD-PBE0's was 7%, r²SCAN's 10% and PBEsol's 19%. HSE06's median error in 16 measured quadrupole couplings' sizes was 8%, and 58 of 71 centres had the point group of their source's model. Signs weren't checked, and many of the measured values were read from abstracts or from others' tables. Another 8 measured centres have no finished calculation.", "known_error": "In tests in HSE06 on a few centres, the largest coupling of the atom with the most spin changed by up to 7% in a cell twice as large (5 centres, in SiC, AlN, Si₃N₄ and HfO₂), by up to 3% with a higher cutoff and finer grids (9 centres), and by under 1% when relaxed further (10). In the first two of those tests, weaker couplings changed by up to 11% and 6%. All of those were at the Γ point. For five more centres in smaller cells of InGaZnO₄, In₂O₃ and ZnO, three of them at a mean-value point, the higher cutoff and finer grids changed none by over 4%. In narrower gaps the spin reaches further, and the errors are larger: for Se⁺ in Si, in PBEsol, 512 sites on a mesh changed the nearest Si's coupling by about 20%, and a weaker one by over a factor of two. Each PAW file was tested on a few small radicals or free ions, against all-electron X2C in PySCF in the same functional, with the coupling's operator by our own code. Each isotope below has VASP's error in a for the worst test with s-like spin, and for the worst with pure p or d spin, whose a comes from polarisation alone, where there was such a test. Those errors are percentages of the all-electron HSE06 value, and a positive one lies on the side away from zero. With p or d spin, much of r²SCAN's and PBEsol's difference from HSE06 in a is this error in the core's treatment, so b and the atoms' spins compare the functionals more fairly. The field gradients weren't tested in that way. Quadrupole couplings of B, Zn, Ga, Ge and In may be somewhat off. Searching 61 defects again, with three times the random moves, found a lower state at 7 of their 183 stable charges (4%).", "definitions": "Couplings are for H = S·A·I, with the state's whole spin S, and include the sign of the isotope's magnetic moment. The isotropic part a is the contact term. The axial part b is half of the dipolar principal value of largest size, so an axial tensor has a + 2b along its axis and a − b across it. At g = 2, 28.0 MHz splits a line by 1 mT. Vzz is the electric field gradient's principal value of largest size, and η is |Vxx − Vyy|/|Vzz|. In the methods other than HSE06, b and Vzz are from the principal values whose axes lie nearest to HSE06's. An atom's spin is the net spin, in electrons, of all the space that is nearer to it than to any other atom, so a vacancy's is shared among its neighbours. The parts by angular momentum are those within its PAW sphere, which misses much of a diffuse orbital and can take in some of a neighbour's. Places are in Å from the defect's middle. They and the axes are in the Cartesian frame of the primitive cell below. A small v is a vacancy.", "notes": ["In the search this charge was never the lowest, at any Fermi level in the gap, so it would be seen only out of equilibrium, as after light or irradiation."], "structure_in_HSE06": {"in_words": "One Sn lies on a 5-fold site of Ga, with 5 O at 1.95 to 2.05 Å. A 5-fold site of Zn is empty, 3.11 Å from the Sn.", "atoms_as_element_x_y_z_spin": ["Sn 0.03 0.96 1.22 0.00", "O 0.06 -0.99 1.26 0.00", "O 1.73 1.95 1.09 0.00", "O -0.06 -0.97 -3.22 0.84", "O -1.69 1.98 1.14 0.00", "O 0.05 1.15 -0.80 0.01", "O 0.00 1.00 3.27 0.00", "O 1.78 -1.93 -0.76 0.01", "O -1.84 -2.00 -0.92 0.03"]}, "spin_on_all_atoms_by_element": {"HSE06": {"Ga": 0.0, "In": -0.02, "O": 1.02, "Sn": 0.0, "Zn": 0.0}, "DD-PBE0": {"Ga": 0.0, "In": -0.02, "O": 1.02, "Sn": 0.0, "Zn": 0.0}, "r²SCAN": {"Ga": -0.01, "In": -0.02, "O": 1.0, "Sn": 0.0, "Zn": 0.02}, "PBEsol": {"Ga": -0.01, "In": -0.01, "O": 0.97, "Sn": 0.0, "Zn": 0.05}}, "isotopes": {"¹¹⁹Sn": {"I": "1/2", "γ/2π_MHz/T": -15.966, "natural_abundance_percent": 8.59, "tests_on_radicals": {"with s-like spin": {"all_electron_a_in_HSE06_MHz": -4108, "VASP's_error_percent": {"HSE06": -2, "r²SCAN": -3, "PBEsol": 4}}, "with pure p spin": {"all_electron_a_in_HSE06_MHz": -1134, "VASP's_error_percent": {"HSE06": -9, "r²SCAN": -22, "PBEsol": 8}}, "VASP's_error_in_b_in_HSE06_percent": 0}}, "¹⁷O": {"I": "5/2", "γ/2π_MHz/T": -5.774, "Q_barn": -0.0256, "natural_abundance_percent": 0.038, "tests_on_radicals": {"with s-like spin": {"all_electron_a_in_HSE06_MHz": -275, "VASP's_error_percent": {"HSE06": 3, "r²SCAN": 15, "PBEsol": 6}}, "with pure p spin": {"all_electron_a_in_HSE06_MHz": -58.8, "VASP's_error_percent": {"HSE06": 5, "r²SCAN": 69, "PBEsol": 19}}, "VASP's_error_in_b_in_HSE06_percent": 2}}, "¹¹⁵In": {"I": "9/2", "γ/2π_MHz/T": 9.386, "Q_barn": 0.77, "natural_abundance_percent": 95.71, "tests_on_radicals": {"with s-like spin": {"all_electron_a_in_HSE06_MHz": 3007, "VASP's_error_percent": {"HSE06": -3, "r²SCAN": 0, "PBEsol": 1}}, "with pure p spin": {"all_electron_a_in_HSE06_MHz": -489, "VASP's_error_percent": {"HSE06": -3, "r²SCAN": 2, "PBEsol": -2}}, "VASP's_error_in_b_in_HSE06_percent": 0}}, "⁶⁹Ga": {"I": "3/2", "γ/2π_MHz/T": 10.248, "Q_barn": 0.171, "natural_abundance_percent": 60.108, "tests_on_radicals": {"with s-like spin": {"all_electron_a_in_HSE06_MHz": 1783, "VASP's_error_percent": {"HSE06": -1, "r²SCAN": -3, "PBEsol": 0}}, "with pure p spin": {"all_electron_a_in_HSE06_MHz": -310, "VASP's_error_percent": {"HSE06": 22, "r²SCAN": 31, "PBEsol": 5}}, "VASP's_error_in_b_in_HSE06_percent": -2}}, "⁶⁷Zn": {"I": "5/2", "γ/2π_MHz/T": 2.669, "Q_barn": 0.122, "natural_abundance_percent": 4.1, "tests_on_radicals": {"with s-like spin": {"all_electron_a_in_HSE06_MHz": 577, "VASP's_error_percent": {"HSE06": -2, "r²SCAN": -1, "PBEsol": 0}}, "VASP's_error_in_b_in_HSE06_percent": 3}}}, "about_the_shells": "No symmetry was imposed on the runs. The approximate point group has those of the crystal's operations that keep the nearby atoms within 0.07 Å (0.2 Å in a flexible network, if its bonds match), and the main spins and their couplings within 15%, in HSE06 or on a mesh if one was run. Spins and tensors are averaged over it, since the supercell and its k-point often have less symmetry than the defect. Where they split like nuclei by more than that, the group found is too low. A shell is the nuclei of one element that lie about as far from the defect's middle and whose principal values match within about 5% of the largest, by symmetry or by chance. Its values are their mean, and its place, neighbours and axis are those of one of them. Only the defect's own atoms, those with the most spin and the most strongly coupled are given, and none that lies nearly as close to the defect's image in the next cell. The values are for one frozen structure, whose spin can be gathered on fewer atoms than ESR finds. A real centre that hops or tunnels between like distortions shows their average, and one on another of the host's sites may differ.", "approximate_point_group": "C1", "shells": [{"nucleus": "¹¹⁹Sn", "count": 1, "role": "the defect's own", "place_Å": "0.03 0.96 1.22", "from_the_nearest_atom_with_the_most_spin_Å": 4.84, "neighbours": "5 O at 1.95 to 2.05 Å", "spin_on_each_atom": {"HSE06": 0.0, "DD-PBE0": 0.0, "r²SCAN": 0.0, "PBEsol": 0.0}, "isotropic_a_MHz": {"HSE06": 5.09, "DD-PBE0": 4.9, "r²SCAN": 10.2, "PBEsol": 10.0}, "axial_b_MHz": {"HSE06": -0.29, "DD-PBE0": -0.28, "r²SCAN": -0.35, "PBEsol": -0.37}, "principal_values_in_HSE06_MHz": [5.42, 5.33, 4.51], "axis_of_b_in_HSE06": "0.08 0.44 0.89"}, {"nucleus": "¹⁷O", "count": 1, "role": "the one with the most spin in HSE06", "place_Å": "-0.06 -0.97 -3.22", "neighbours": "3 In at 2.20 to 2.22 Å", "spin_on_each_atom": {"HSE06": 0.844, "DD-PBE0": 0.847, "r²SCAN": 0.667, "PBEsol": 0.492}, "spin_in_its_sphere_in_HSE06": {"s": 0.013, "p": 0.679}, "isotropic_a_MHz": {"HSE06": -49.8, "DD-PBE0": -49.3, "r²SCAN": -72.8, "PBEsol": -20.0}, "core's_part_of_a_in_HSE06_MHz": 108, "axial_b_MHz": {"HSE06": -124, "DD-PBE0": -124, "r²SCAN": -99.6, "PBEsol": -71.0}, "principal_values_in_HSE06_MHz": [-298, 74.4, 74.1], "axis_of_b_in_HSE06": "-0.10 -0.07 0.99", "quadrupole_coupling_eQVzz/h_MHz": {"HSE06": -13.8, "DD-PBE0": -13.9, "r²SCAN": -10.0, "PBEsol": -5.91}, "η_in_HSE06": 0.01}, {"nucleus": "¹¹⁵In", "count": 1, "place_Å": "-0.04 1.01 -4.24", "from_the_nearest_atom_with_the_most_spin_Å": 2.22, "neighbours": "6 O at 2.13 to 2.22 Å", "spin_on_each_atom": {"HSE06": -0.006, "DD-PBE0": -0.005, "r²SCAN": -0.005, "PBEsol": -0.003}, "spin_in_its_sphere_in_HSE06": {"s": -0.007, "p": -0.006, "d": 0.004}, "isotropic_a_MHz": {"HSE06": -180, "DD-PBE0": -177, "r²SCAN": -186, "PBEsol": -139}, "axial_b_MHz": {"HSE06": 1.61, "DD-PBE0": 1.64, "r²SCAN": 1.4, "PBEsol": 1.31}, "principal_values_in_HSE06_MHz": [-183, -181, -177], "axis_of_b_in_HSE06": "0.48 0.71 -0.52", "quadrupole_coupling_eQVzz/h_MHz": {"HSE06": 195, "DD-PBE0": 195, "r²SCAN": 186, "PBEsol": 190}, "η_in_HSE06": 0.64}, {"nucleus": "¹¹⁵In", "count": 1, "place_Å": "1.68 -1.95 -4.19", "from_the_nearest_atom_with_the_most_spin_Å": 2.22, "neighbours": "6 O at 2.13 to 2.22 Å", "spin_on_each_atom": {"HSE06": -0.006, "DD-PBE0": -0.006, "r²SCAN": -0.006, "PBEsol": -0.003}, "spin_in_its_sphere_in_HSE06": {"s": -0.007, "p": -0.006, "d": 0.004}, "isotropic_a_MHz": {"HSE06": -171, "DD-PBE0": -168, "r²SCAN": -170, "PBEsol": -131}, "axial_b_MHz": {"HSE06": 1.25, "DD-PBE0": 1.27, "r²SCAN": 1.18, "PBEsol": 0.94}, "principal_values_in_HSE06_MHz": [-173, -171, -168], "quadrupole_coupling_eQVzz/h_MHz": {"HSE06": 189, "DD-PBE0": 189, "r²SCAN": 181, "PBEsol": 186}, "η_in_HSE06": 0.6}, {"nucleus": "¹¹⁵In", "count": 1, "place_Å": "-1.75 -1.96 -4.22", "from_the_nearest_atom_with_the_most_spin_Å": 2.2, "neighbours": "6 O at 2.13 to 2.21 Å", "spin_on_each_atom": {"HSE06": -0.006, "DD-PBE0": -0.006, "r²SCAN": -0.006, "PBEsol": -0.004}, "spin_in_its_sphere_in_HSE06": {"s": -0.005, "p": -0.006, "d": 0.002}, "isotropic_a_MHz": {"HSE06": -134, "DD-PBE0": -131, "r²SCAN": -131, "PBEsol": -114}, "axial_b_MHz": {"HSE06": -0.96, "DD-PBE0": -0.93, "r²SCAN": -1.23, "PBEsol": -0.85}, "principal_values_in_HSE06_MHz": [-136, -133, -132], "axis_of_b_in_HSE06": "0.70 0.40 0.59", "quadrupole_coupling_eQVzz/h_MHz": {"HSE06": 145, "DD-PBE0": 145, "r²SCAN": 141, "PBEsol": 146}, "η_in_HSE06": 0.31}, {"nucleus": "¹⁷O", "count": 1, "place_Å": "1.59 -0.03 -5.16", "from_the_nearest_atom_with_the_most_spin_Å": 2.72, "neighbours": "1 Zn at 2.01 Å and 3 In at 2.14 to 2.18 Å", "spin_on_each_atom": {"HSE06": 0.061, "DD-PBE0": 0.06, "r²SCAN": 0.07, "PBEsol": 0.069}, "spin_in_its_sphere_in_HSE06": {"s": 0.001, "p": 0.057}, "isotropic_a_MHz": {"HSE06": -4.27, "DD-PBE0": -4.25, "r²SCAN": -4.14, "PBEsol": 1.0}, "core's_part_of_a_in_HSE06_MHz": 9.47, "axial_b_MHz": {"HSE06": -11.2, "DD-PBE0": -11.2, "r²SCAN": -12.5, "PBEsol": -11.5}, "principal_values_in_HSE06_MHz": [-26.8, 7.07, 6.89], "axis_of_b_in_HSE06": "0.68 0.37 -0.63", "quadrupole_coupling_eQVzz/h_MHz": {"HSE06": 1.13, "DD-PBE0": 1.13, "r²SCAN": 0.99, "PBEsol": 0.72}, "η_in_HSE06": 0.92}, {"nucleus": "⁶⁹Ga", "count": 1, "place_Å": "-0.02 -2.85 -7.26", "from_the_nearest_atom_with_the_most_spin_Å": 4.46, "neighbours": "5 O at 1.86 to 2.18 Å", "spin_on_each_atom": {"HSE06": 0.0, "DD-PBE0": 0.0, "r²SCAN": 0.0, "PBEsol": 0.0}, "isotropic_a_MHz": {"HSE06": -6.17, "DD-PBE0": -5.91, "r²SCAN": -9.3, "PBEsol": -7.45}, "axial_b_MHz": {"HSE06": 0.38, "DD-PBE0": 0.38, "r²SCAN": 0.33, "PBEsol": 0.28}, "principal_values_in_HSE06_MHz": [-6.66, -6.44, -5.42], "axis_of_b_in_HSE06": "-0.03 0.31 0.95", "quadrupole_coupling_eQVzz/h_MHz": {"HSE06": 16.1, "DD-PBE0": 16.1, "r²SCAN": 14.6, "PBEsol": 12.9}, "η_in_HSE06": 0.22}, {"nucleus": "⁶⁷Zn", "count": 1, "place_Å": "1.61 -0.02 -7.18", "from_the_nearest_atom_with_the_most_spin_Å": 4.4, "neighbours": "4 O at 1.96 to 2.01 Å", "spin_on_each_atom": {"HSE06": 0.002, "DD-PBE0": 0.002, "r²SCAN": 0.006, "PBEsol": 0.009}, "spin_in_its_sphere_in_HSE06": {"s": -0.001, "d": 0.002}, "isotropic_a_MHz": {"HSE06": -2.47, "DD-PBE0": -2.38, "r²SCAN": -4.89, "PBEsol": -4.46}, "axial_b_MHz": {"HSE06": 0.37, "DD-PBE0": 0.36, "r²SCAN": 0.88, "PBEsol": 1.2}, "principal_values_in_HSE06_MHz": [-3.13, -2.55, -1.74], "axis_of_b_in_HSE06": "0.04 0.02 1.00", "quadrupole_coupling_eQVzz/h_MHz": {"HSE06": 4.95, "DD-PBE0": 4.93, "r²SCAN": 5.06, "PBEsol": 4.95}, "η_in_HSE06": 0.32}], "agreement_between_methods": {"about": "Each is against HSE06. The overlap is 1 − Σ|s − s′|/Σ(|s| + |s′|) over all atoms, and is 1 where their spins are the same. The counts and the mean are over the shells above that have a principal value of 5 MHz or more in HSE06, and the mean is of the changes' sizes, in the principal value whose axis lies nearest to that of HSE06's largest. DD-PBE0 has nearly HSE06's share of exact exchange in this host, so their agreement is little test.", "DD-PBE0": {"overlap_of_the_atoms'_spins": 1.0, "shells_with_the_same_sign_of_a": "7 of 7", "same_strongest_shell": true, "mean_change_in_the_largest_principal_value_percent": 2}, "r²SCAN": {"overlap_of_the_atoms'_spins": 0.82, "shells_with_the_same_sign_of_a": "7 of 7", "same_strongest_shell": true, "mean_change_in_the_largest_principal_value_percent": 24}, "PBEsol": {"overlap_of_the_atoms'_spins": 0.65, "shells_with_the_same_sign_of_a": "6 of 7", "same_strongest_shell": true, "mean_change_in_the_largest_principal_value_percent": 34}}, "host_crystal": {"space_group": "P2/m", "primitive_cell_Å": ["6.6346 0.0248 0.0275", "-1.6479 2.8543 0.0000", "1.6985 0.9806 8.6074"], "supercell_matrix": [[-2, -3, 1], [0, 3, -1], [-1, -3, -1]], "nearest_image_Å": 13.2}, "run_times": ["a rough start in PBEsol or PBEsol+U, an HSE06 relaxation, and the couplings in HSE06 and then in the three other methods, in VASP (167 atoms): 9,052 s on 32 vCPUs (AMD EPYC)."]}